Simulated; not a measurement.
{"formula": "AgTaF6", "space_group": "P4_2/mcm", "property": "dielectric response", "method": {"name": "r²SCAN perturbation theory, at 0 K", "program": "dft", "known_error": "In our tests against measurements, in r²SCAN, electronic permittivities under 5, in transition metals' compounds, were typically 10% off (4 crystals)."}, "notes": ["The indices and the reflectance, at normal incidence, hold well below the gap and above the vibrations, and the polarisability is by Clausius and Mossotti's relation. A single permittivity is a mean over directions, and the single index and the reflectance follow from the mean electronic permittivity. The principal indices are listed lowest first, and the birefringence is their spread.", "Tensors have x along a and y in the plane of a and b, and a Born tensor is that of the atom at its site's listed position, with a row for each direction of the field. An element's sites are numbered in the structure's order.", "The listed frequencies are harmonic, at Γ and transverse, with each degenerate set given once, and a negative one is imaginary. Stability away from Γ wasn't calculated.", "The values leave out spin–orbit coupling.", "The remaining notes are on the crystal's structure and ground state.", "r²SCAN puts Cu's and Ag's filled d levels too high, so such a compound's gap is typically 1 to 2 eV too narrow, and can close.", "With spin–orbit coupling a gap in r²SCAN is usually too narrow, so it needn't be nearer the real one than the gap without."], "structure": {"cell": {"a": 5.007, "c": 9.383}, "sites": [["Ag", "2b", 0, 0, 0.25], ["Ta", "2c", 0.5, 0.5, 0], ["F", "4i", 0.2303, 0.2303, 0], ["F", "8o", 0.308, 0.308, 0.3575]], "relaxed_in": "r²SCAN", "starting_structure": "a measured one from the Crystallography Open Database"}, "values": {"static_permittivity": null, "electronic_permittivity": 2.47, "ionic_permittivity": null, "refractive_index": 1.57, "principal_refractive_indices": [1.568, 1.574, 1.574], "birefringence": 0.006, "reflectance_below_the_gap": 0.049, "electronic_polarisability_Å3_per_formula_unit": 9.24, "static_permittivity_tensor": null, "electronic_permittivity_tensor": [[2.48, 0, 0], [0, 2.48, 0], [0, 0, 2.46]], "born_charges_e": [{"site": "Ag", "mean": 1.48, "tensor": [[1.5, 0, 0], [0, 1.5, 0], [0, 0, 1.44]]}, {"site": "Ta", "mean": 5.45, "tensor": [[5.44, -0.15, 0], [-0.15, 5.44, 0], [0, 0, 5.47]]}, {"site": "F1", "mean": -1.13, "tensor": [[-1.33, -0.72, 0], [-0.72, -1.33, 0], [0, 0, -0.74]]}, {"site": "F2", "mean": -1.17, "tensor": [[-1.07, -0.52, -0.59], [-0.52, -1.07, -0.59], [-0.6, -0.6, -1.36]]}], "infrared_active_frequencies_cm-1": [31, 51, 111, 141, 171, 194, 194, 216, 540, 548, 564], "permittivity_that_each_adds": null, "other_optical_frequencies_cm-1": [-32, 52, 63, 78, 79, 79, 114, 140, 153, 176, 253, 256, 262, 274, 283, 301, 568, 568, 579, 639, 688, 691], "highest_polar_longitudinal_frequency_cm-1": 659}, "ground_state": {"method": "r²SCAN", "program": "dft", "energy_above_hull_meV_per_atom": 0, "magnetic_order": "none"}, "notes_on_the_results": {"notes": ["The static permittivity is too unsure to count as a result. A vibration at Γ is imaginary, at 32i cm⁻¹, so in r²SCAN the crystal would distort, unless zero-point motion or heat holds it. The ions' response holds only at a minimum. Moving the atoms along the vibration at 32i cm⁻¹ would lower the space group to P4_2/m. As calculated, the static permittivity would be 9.67 in the plane of a and b and 13.0 along c, with a mean of 10.8.", "The lowest optical vibration's kinetic energy is 100% F, and the highest one's 100% F.", "By site, the lowest vibration's kinetic energy is 56% F2 and 44% F1.", "The structure's symmetry forbids piezoelectricity."]}, "run_times": {"this_property": ["r²SCAN DFPT Γ-point phonons, permittivity and Born charges with their ground state (16 atoms, 75 k-points): 5.0 min on 16 vCPUs (AMD EPYC)."]}}